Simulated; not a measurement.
{"formula": "Co6Ge2B", "space_group": "Amm2", "property": "plasma frequency and Fermi velocity", "method": {"name": "r²SCAN", "program": "The DFT code and BoltzTraP2 26.3.1", "known_error": "In our tests on 28 metals, its plasma frequencies missed the measured ones by 13% in the median and were mostly too high, most of all in the magnets Fe and FeSn, at 1.7 and 2.6 times the measured."}, "notes": ["BoltzTraP2 interpolated the bands from 486 irreducible k-points. The sums over the Fermi surface are at 300 K, without spin–orbit coupling. The plasma frequency is Drude's, unscreened. All electrons are taken to have one mean free path λ, which isn't calculated. Correlations that make electrons heavier are left out.", "These are the figures of the magnetic order that is given, and can change much with that order.", "The remaining notes are on the crystal's structure and ground state.", "r²SCAN puts the magnetic metals Cr, Fe and Co too low in energy beside many of their compounds, so one that has been made can seem unstable, most of all where that element is among its competing phases.", "r²SCAN can give a metal moments that are too large, or that the real one lacks, and can choose the wrong order."], "structure": {"cell": {"a": 2.784, "b": 11.089, "c": 6.23}, "sites": [["Co", "2a", 0, 0, 0], ["Co", "2b", 0.5, 0, 0.3575], ["Co", "4d", 0, 0.1171, 0.6361], ["Co", "4e", 0.5, 0.1836, 0.9554], ["Ge", "4d", 0, 0.1739, 0.2664], ["B", "2b", 0.5, 0, 0.7532]], "relaxed_in": "r²SCAN", "starting_structure": "a calculated one from the Open Quantum Materials Database"}, "values": {"plasma_frequency_eV": 2.15, "rms_fermi_velocity_1e5_m_per_s": 1.81, "resistivity_times_mean_free_path_1e-16_ohm_m2": 21.3, "lowest_plasma_frequency_eV": 0.99, "highest_plasma_frequency_eV": 3.39, "resistivity_times_mean_free_path_along_best_axis_1e-16_ohm_m2": 8.89, "resistivity_times_mean_free_path_along_worst_axis_1e-16_ohm_m2": 74.3}, "ground_state": {"method": "r²SCAN", "program": "dft", "energy_above_hull_meV_per_atom": 84, "magnetic_order": "antiferromagnetic"}, "notes_on_the_results": {"notes": ["The plasma frequency is 3.39 eV along a, 1.17 along c and 0.99 along b, with a root mean square of 2.15. On their own k-mesh, these sums have 0.58 states per eV and atom at the Fermi level.", "The resistivity times λ is 8.89 × 10⁻¹⁶ Ω m² along a, 67.2 along c and 74.3 along b, with a harmonic mean of 21.3.", "The remaining notes are on the crystal's structure and ground state.", "The crystal's relaxation began in space group P-62m with 9 atoms in the primitive cell, and didn't keep that symmetry."]}, "run_times": {"this_property": ["r²SCAN single point with band energies, 6 runs (18 atoms, 576 k-points, spin-polarised): from 60 s (bands at 78 k-points) to 2.8 min (bands at 320 k-points) on 16 vCPUs (AMD EPYC), summing to 13 min.", "BoltzTraP2, band interpolation and Boltzmann transport, 3 runs (18 atoms, 26 bands): from 6 s (78 irreducible k-points) to 8 s (486 irreducible k-points) on 4 vCPUs (Intel Xeon), summing to 21 s.", "Together these used 3.4 vCPU-hours."]}}